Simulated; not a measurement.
{"material": "NbGe₂ on InGaAs₂(001)", "family": "semiconductors under one contact", "design": {"semiconductor": "InGaAs2", "face": "(001)", "contact": "NbGe2"}, "name": "NbGe₂ on InGaAs₂(001)", "semiconductor": "InGaAs2", "semiconductor_face": "(001)", "contact": "NbGe2", "contact_structure": "CrSi₂ type", "contact_space_group": "P6_222", "spin": "none, so any magnetic order is left out", "terminating_element": null, "segregated_element": null, "method": "Periodic cells of alternating semiconductor and contact, each with two interfaces and its own orientation of the contact, which takes the strain. The learned potential PET-MAD chose each cell's endings and arrangement. Our DFT code then relaxed all but the semiconductor's middle in r²SCAN (PAW, 480 eV). A barrier joins r²SCAN's Fermi level to the bulk's HSE06 band edges through the electrostatic potential in that middle, with spin–orbit coupling in the valence edge. It and the interface energy are means of the cell's two interfaces. The interface energy is against the bulk semiconductor and the strained contact, whose strain energy is the learned potential's, at the chemical potentials given, which are in the middle of any range that is left free, and against the pure element for any added atoms. That with no reservoir has each cell at the potentials that favour it least, of those that the two crystals allow with the difference between the two mixed elements held as given. A relaxation has settled once its forces are under 0.12 eV/Å and the next step promises under 0.03 eV, or once they are under 0.35 eV/Å and two steps have gained under 0.03 eV.", "check_against_measurements": {"summary": "The calculated electron barriers were compared with 84 published values, for cleanly laid metals and a few silicides on 16 semiconductors, and their difference between two semiconductors under one contact was 0.42 eV off (root mean square), or 0.38 eV without two partly finished cases. Diamond, SiC, GaN and ZnO were then set aside, as their barriers had been 0.6 to 1.2 eV off in separate checks of changing the contact, and on the other eleven it was 0.30 eV off, against 0.58 eV for predicting none, with barriers that were 0.16 eV too low on average, and nearly 0.4 eV on ZnS, ZnTe and CdTe. The difference between two contacts on one III–V crystal was worse than predicting none, and so was that between two nitrides or other such compounds on Si or Ge. On Ge, counting a later comparison, six of the seven contacts that were calculated under 0.35 eV measure 0.49 to 0.60. The ordered alloys, InAs, GaSb, AlSb, AlP, BP, BAs, BeTe, CdSe, the polar faces of CdS, compound contacts on any of these but Si and Ge, hole barriers, interface energies and the effect of changing the face are unchecked.", "properties": {"electron barrier": {"bar": "missed, with an error in a change of 0.42 eV, against a bar of 0.40 and 1.50 for predicting no change, once two partly finished cases are counted", "least_change_taken_as_resolved": "0.45 eV"}}, "failed": {"a barrier's change between two contacts on one III–V crystal": "an error in a change of 0.22 eV, against a bar of 0.40 and 0.17 for predicting no change", "a barrier's change between two nitrides or other such compounds on Si or Ge": "an error in a change of 0.36 eV, against a bar of 0.40 and 0.26 for predicting no change"}}, "notes": ["arsenic's chemical potential is against its layers as r²SCAN relaxed them, which lie much further apart than in grey arsenic", "every interface is clean and at 0 K; the search lets the outer 3 to 4 Å of each crystal mix, which for a reactive metal can take up most or all of the contact, as that may be only 11 Å thick", "the search is short and can miss the lowest arrangement, and the barriers have no image lowering or band bending", "the k-mesh is shifted to leave out the zone's centre, so states at a band's very edge aren't sampled; a negative barrier means that the Fermi level lies in the band, and its size is rough", "VASP supplied the band edges' small steps from the k-mesh to the true extrema, and the spin–orbit shift", "the two mixed elements' chemical potentials differ as the energies of formation of InAs and GaAs do, or as nearly as the contact allows", "InGaAs₂ is an ordered crystal, which stands for the alloy with equal parts"], "caution": "Some of these results are doubtful; see the notes after them.", "electron_barrier_eV": -0.19, "hole_barrier_eV": 0.71, "hse06_band_gap_eV": 0.52, "interface_energy_J_per_m2": 1.11, "interface_energy_with_no_reservoir_J_per_m2": 1.42, "values_are": "means over the cells", "cells_without_a_result": 0, "barrier_standard_error_eV": 0.11, "barrier_standard_error_is": "from these cells' scatter", "chemical_potentials_against_the_elements_eV": {"In": -0.36, "Ga": -0.49, "As": -0.36, "Nb": -0.49, "Ge": -0.25}, "cells": [{"contact_face": "(10-10)", "contact_strains_percent": [4.1, -1.8], "area_angstrom2": 103.5, "formula": "As55Ga25Ge57In24Nb33", "electron_barrier_eV": -0.01, "hole_barrier_eV": 0.53, "interface_energy_J_per_m2": 0.96, "k_mesh": [4, 2, 1], "largest_force_eV_per_angstrom": 0.064, "relaxation_settled": true, "thickest_mixed_layer_angstrom": 0.3, "contact_atoms": 90, "contact_atoms_over_3.6_angstrom_from_the_semiconductors": 55, "structure_from_the_learned_potential": {"lattice_angstrom": [[8.308, 0.0, 0.0], [0.0, 12.462, 0.0], [1.311, 2.078, 39.871]], "species": ["Nb", "Nb", "Nb", "Ge", "Ge", "Ge", "Ge", "Ge", "Ge", "Ge", "Ge", "Ge", "Nb", "Nb", "Nb", "Nb", "Nb", "Nb", "Ge", "Ga", "As", "As", "As", "As", "As", "As", "In", "In", "In", "In", "In", "In", "As", "As", "As", "As", "As", "As", "Ga", "Ga", "Ga", "Ga", "Ga", "Ga", "As", "As", "As", "As", "As", "As", "In", "In", "In", "In", "In", "In", "As", "As", "As", "As", "As", "As", "Ga", "Ga", "Ga", "Ga", "Ga", "Ga", "As", "As", "As", "As", "As", "As", "In", "In", "In", "In", "In", "In", "As", "As", "As", "As", "As", "As", "Ga", "Ga", "Ga", "Ga", "Ga", "Ga", "As", "As", "As", "As", "As", "As", "In", "In", "In", "In", "In", "In", "As", "As", "As", "As", "As", "As", "Ga", "Ga", "Ga", "Ga", "Ga", "Ga", "As", "As", "As", "As", "As", "As", "Ge", "Ge", "As", "Nb", "Nb", "Nb", "Nb", "Nb", "Nb", "Ge", "Ge", "Ge", "Ge", "Ge", "Ge", "Ge", "Ge", "Ge", "Nb", "Nb", "Nb", "Ge", "Ge", "Ge", "Ge", "Ge", "Ge", "Ge", "Ge", "Ge", "Nb", "Nb", "Nb", "Nb", "Nb", "Nb", "Ge", "Ge", "Ge", "Ge", "Ge", "Ge", "Ge", "Ge", "Ge", "Nb", "Nb", "Nb", "Ge", "Ge", "Ge", "Ge", "Ge", "Ge", "Ge", "Ge", "Ge", "Nb", "Nb", "Nb", "Nb", "Nb", "Nb", "Ge", "Ge", "Ge", "Ge", "Ge", "Ge", "Ge", "Ge", "Ge"], "cartesian_positions_angstrom": [[1.455, 8.274, -15.522], [4.22, 0.026, -15.54], [7.009, 4.126, -15.508], [6.758, 12.147, -14.788], [1.69, 0.232, -14.743], [1.221, 3.878, -14.745], [4.494, 4.441, -14.741], [3.968, 7.912, -14.704], [7.263, 8.636, -14.685], [5.608, 2.084, -14.079], [0.167, 6.426, -13.792], [2.71, 9.967, -13.667], [3.039, 2.433, -13.354], [5.361, 10.001, -13.32], [2.698, 5.739, -13.288], [8.14, 1.646, -13.298], [0.24, 10.848, -13.251], [5.838, 6.611, -13.228], [4.164, 12.416, -12.801], [7.072, 4.186, -12.671], [3.906, 7.996, -11.921], [7.192, 8.71, -11.872], [1.288, 3.827, -11.865], [1.695, 0.381, -11.852], [4.417, 4.369, -11.84], [6.689, 12.122, -11.81], [1.705, 10.206, -10.646], [6.495, 2.184, -10.554], [2.169, 6.222, -10.421], [6.221, 6.37, -10.362], [6.123, 10.243, -9.925], [2.138, 2.172, -9.892], [0.044, 6.261, -8.77], [3.832, 10.377, -8.782], [4.423, 2.063, -8.741], [4.175, 6.236, -8.666], [8.326, 10.391, -8.553], [8.251, 2.086, -8.54], [-0.011, -0.0, -7.199], [8.355, 4.216, -7.289], [8.284, 8.284, -7.274], [4.141, 12.436, -7.364], [4.251, 4.16, -7.313], [4.072, 8.316, -7.32], [6.186, -0.018, -5.924], [6.287, 4.17, -5.914], [6.179, 8.312, -5.95], [2.104, 12.477, -5.923], [2.143, 4.151, -5.951], [2.042, 8.296, -5.908], [6.231, 10.385, -4.323], [6.231, 2.077, -4.323], [6.231, 6.231, -4.323], [2.077, 10.385, -4.323], [2.077, 2.077, -4.323], [2.077, 6.231, -4.323], [0.0, 10.385, -2.726], [8.308, 2.077, -2.726], [8.308, 6.231, -2.726], [4.154, 10.385, -2.726], [4.154, 2.077, -2.726], [4.154, 6.231, -2.726], [0.0, 0.0, -1.363], [8.308, 4.154, -1.363], [8.308, 8.308, -1.363], [4.154, 12.462, -1.363], [4.154, 4.154, -1.363], [4.154, 8.308, -1.363], [6.231, 0.0, 0.0], [6.231, 4.154, 0.0], [6.231, 8.308, 0.0], [2.077, 12.462, 0.0], [2.077, 4.154, 0.0], [2.077, 8.308, 0.0], [6.231, 10.385, 1.597], [6.231, 2.077, 1.597], [6.231, 6.231, 1.597], [2.077, 10.385, 1.597], [2.077, 2.077, 1.597], [2.077, 6.231, 1.597], [0.0, 10.385, 3.195], [8.308, 2.077, 3.195], [8.308, 6.231, 3.195], [4.154, 10.385, 3.195], [4.154, 2.077, 3.195], [4.154, 6.231, 3.195], [0.0, 0.0, 4.557], [8.308, 4.154, 4.557], [8.308, 8.308, 4.557], [4.154, 12.462, 4.557], [4.154, 4.154, 4.557], [4.154, 8.308, 4.557], [6.236, -0.025, 5.926], [6.238, 4.136, 5.921], [6.241, 8.321, 5.94], [2.073, 12.477, 5.926], [2.067, 4.132, 5.939], [2.071, 8.317, 5.92], [2.017, 6.235, 7.495], [6.284, 6.218, 7.498], [6.21, 2.051, 7.506], [2.096, 10.402, 7.506], [6.241, 10.393, 7.568], [2.063, 2.06, 7.568], [4.149, 6.222, 8.986], [8.255, 2.078, 9.154], [0.051, 10.364, 9.154], [4.172, 2.022, 9.155], [4.135, 10.423, 9.158], [8.307, 6.222, 9.19], [4.195, 8.255, 10.346], [4.111, 4.186, 10.345], [0.002, 12.45, 10.468], [0.023, 4.131, 10.566], [8.279, 8.31, 10.568], [4.156, 12.456, 10.65], [6.109, 4.394, 11.813], [2.196, 8.053, 11.818], [2.2, 4.04, 11.848], [6.107, 8.395, 11.849], [1.858, 0.27, 12.13], [6.458, 12.158, 12.139], [2.841, 10.3, 12.975], [5.478, 2.139, 12.975], [0.003, 6.216, 13.259], [2.411, 5.965, 13.712], [5.906, 6.475, 13.718], [2.912, 2.278, 13.75], [5.404, 10.156, 13.753], [8.062, 1.513, 13.794], [0.247, 10.917, 13.798], [4.159, 12.448, 14.495], [6.95, 4.005, 14.514], [1.372, 8.425, 14.524], [4.357, 4.461, 14.916], [3.961, 7.974, 14.919], [7.171, 8.691, 15.059], [1.15, 3.744, 15.058], [1.633, 0.327, 15.231], [6.684, 12.106, 15.236], [2.799, 10.364, 15.846], [5.512, 2.074, 15.846], [0.002, 6.219, 15.884], [5.347, 10.031, 16.563], [8.095, 1.743, 16.588], [2.593, 5.889, 16.5], [5.722, 6.543, 16.505], [0.219, 10.687, 16.594], [2.968, 2.4, 16.563], [1.411, 8.28, 17.232], [4.156, 12.444, 17.233], [6.899, 4.149, 17.226], [6.7, 12.114, 18.032], [1.153, 3.812, 17.985], [3.946, 7.963, 17.974], [7.158, 8.622, 17.991], [1.612, 0.317, 18.032], [4.363, 4.472, 17.973], [0.003, 6.216, 18.726], [2.782, 10.367, 18.72], [5.536, 2.063, 18.715], [0.238, 10.729, 19.467], [2.994, 2.421, 19.444], [5.768, 6.572, 19.426], [5.324, 10.012, 19.454], [8.078, 1.704, 19.46], [2.548, 5.863, 19.427], [1.39, 8.294, 20.113], [4.154, 12.445, 20.133], [6.923, 4.138, 20.104], [6.709, 12.137, 20.864], [1.172, 3.831, 20.841], [3.944, 7.981, 20.829], [7.148, 8.595, 20.85], [1.605, 0.29, 20.864], [4.368, 4.456, 20.828], [2.769, 10.364, 21.539], [5.542, 2.057, 21.515], [8.308, 6.218, 21.524], [8.094, 1.716, 22.273], [2.544, 5.881, 22.253], [5.33, 10.017, 22.269], [0.208, 10.71, 22.286], [2.996, 2.401, 22.262], [5.76, 6.56, 22.25], [1.39, 8.294, 23.082], [4.162, 12.435, 23.062], [6.922, 4.144, 23.027], [1.631, 0.334, 23.76], [4.363, 4.513, 23.726], [7.191, 8.648, 23.759], [6.657, 12.086, 23.776], [1.179, 3.78, 23.742], [3.933, 7.927, 23.728]]}, "structure_relaxed_in_r2scan": {"lattice_angstrom": [[8.308, 0.0, 0.0], [0.0, 12.462, 0.0], [1.336, 2.08, 39.89]], "species": ["Nb", "Nb", "Nb", "Ge", "Ge", "Ge", "Ge", "Ge", "Ge", "Ge", "Ge", "Ge", "Nb", "Nb", "Nb", "Nb", "Nb", "Nb", "Ge", "Ga", "As", "As", "As", "As", "As", "As", "In", "In", "In", "In", "In", "In", "As", "As", "As", "As", "As", "As", "Ga", "Ga", "Ga", "Ga", "Ga", "Ga", "As", "As", "As", "As", "As", "As", "In", "In", "In", "In", "In", "In", "As", "As", "As", "As", "As", "As", "Ga", "Ga", "Ga", "Ga", "Ga", "Ga", "As", "As", "As", "As", "As", "As", "In", "In", "In", "In", "In", "In", "As", "As", "As", "As", "As", "As", "Ga", "Ga", "Ga", "Ga", "Ga", "Ga", "As", "As", "As", "As", "As", "As", "In", "In", "In", "In", "In", "In", "As", "As", "As", "As", "As", "As", "Ga", "Ga", "Ga", "Ga", "Ga", "Ga", "As", "As", "As", "As", "As", "As", "Ge", "Ge", "As", "Nb", "Nb", "Nb", "Nb", "Nb", "Nb", "Ge", "Ge", "Ge", "Ge", "Ge", "Ge", "Ge", "Ge", "Ge", "Nb", "Nb", "Nb", "Ge", "Ge", "Ge", "Ge", "Ge", "Ge", "Ge", "Ge", "Ge", "Nb", "Nb", "Nb", "Nb", "Nb", "Nb", "Ge", "Ge", "Ge", "Ge", "Ge", "Ge", "Ge", "Ge", "Ge", "Nb", "Nb", "Nb", "Ge", "Ge", "Ge", "Ge", "Ge", "Ge", "Ge", "Ge", "Ge", "Nb", "Nb", "Nb", "Nb", "Nb", "Nb", "Ge", "Ge", "Ge", "Ge", "Ge", "Ge", "Ge", "Ge", "Ge"], "cartesian_positions_angstrom": [[1.425, 8.295, -15.565], [4.205, 0.007, -15.569], [6.986, 4.142, -15.546], [6.73, 12.166, -14.762], [1.678, 0.235, -14.741], [1.215, 3.872, -14.758], [4.464, 4.437, -14.745], [3.943, 7.938, -14.692], [7.227, 8.612, -14.688], [5.603, 2.082, -14.119], [0.157, 6.351, -13.889], [2.693, 10.16, -13.92], [3.032, 2.437, -13.345], [5.336, 10.011, -13.302], [2.715, 5.752, -13.29], [8.159, 1.642, -13.298], [0.194, 10.861, -13.254], [5.813, 6.547, -13.241], [4.152, 12.435, -12.826], [7.045, 4.144, -12.672], [3.899, 7.954, -11.985], [7.156, 8.68, -11.906], [1.304, 3.849, -11.893], [1.659, 0.357, -11.812], [4.438, 4.336, -11.843], [6.672, 12.134, -11.774], [1.795, 10.115, -10.742], [6.438, 2.204, -10.582], [2.196, 6.167, -10.375], [6.24, 6.349, -10.346], [6.174, 10.226, -9.899], [2.104, 2.168, -9.895], [0.058, 6.258, -8.749], [3.852, 10.362, -8.778], [4.4, 2.069, -8.728], [4.198, 6.25, -8.629], [8.413, 10.383, -8.583], [8.207, 2.081, -8.546], [-0.01, -0.018, -7.216], [8.351, 4.199, -7.291], [8.299, 8.307, -7.279], [4.141, 12.431, -7.365], [4.244, 4.151, -7.304], [4.084, 8.335, -7.3], [6.187, -0.019, -5.923], [6.286, 4.171, -5.91], [6.194, 8.313, -5.943], [2.1, 12.476, -5.923], [2.136, 4.152, -5.945], [2.046, 8.298, -5.898], [6.231, 10.385, -4.323], [6.231, 2.077, -4.323], [6.231, 6.231, -4.323], [2.077, 10.385, -4.323], [2.077, 2.077, -4.323], [2.077, 6.231, -4.323], [0.0, 10.385, -2.726], [8.308, 2.077, -2.726], [8.308, 6.231, -2.726], [4.154, 10.385, -2.726], [4.154, 2.077, -2.726], [4.154, 6.231, -2.726], [0.0, 0.0, -1.363], [8.308, 4.154, -1.363], [8.308, 8.308, -1.363], [4.154, 12.462, -1.363], [4.154, 4.154, -1.363], [4.154, 8.308, -1.363], [6.231, 0.0, 0.0], [6.231, 4.154, 0.0], [6.231, 8.308, 0.0], [2.077, 12.462, 0.0], [2.077, 4.154, 0.0], [2.077, 8.308, 0.0], [6.231, 10.385, 1.597], [6.231, 2.077, 1.597], [6.231, 6.231, 1.597], [2.077, 10.385, 1.597], [2.077, 2.077, 1.597], [2.077, 6.231, 1.597], [0.0, 10.385, 3.195], [8.308, 2.077, 3.195], [8.308, 6.231, 3.195], [4.154, 10.385, 3.195], [4.154, 2.077, 3.195], [4.154, 6.231, 3.195], [0.0, 0.0, 4.557], [8.308, 4.154, 4.557], [8.308, 8.308, 4.557], [4.154, 12.462, 4.557], [4.154, 4.154, 4.557], [4.154, 8.308, 4.557], [6.238, -0.02, 5.914], [6.236, 4.142, 5.915], [6.241, 8.317, 5.935], [2.07, 12.474, 5.913], [2.067, 4.139, 5.934], [2.072, 8.314, 5.915], [2.018, 6.237, 7.506], [6.287, 6.218, 7.507], [6.226, 2.052, 7.5], [2.081, 10.401, 7.502], [6.246, 10.395, 7.555], [2.059, 2.058, 7.552], [4.152, 6.224, 8.99], [8.267, 2.089, 9.144], [0.04, 10.356, 9.146], [4.165, 2.02, 9.122], [4.139, 10.427, 9.128], [8.308, 6.222, 9.194], [4.184, 8.276, 10.345], [4.121, 4.169, 10.339], [0.0, 12.454, 10.449], [0.04, 4.131, 10.585], [8.264, 8.31, 10.586], [4.158, 12.457, 10.611], [6.117, 4.368, 11.8], [2.184, 8.069, 11.807], [2.21, 4.037, 11.858], [6.097, 8.401, 11.861], [1.887, 0.245, 12.101], [6.419, 12.197, 12.098], [2.836, 10.313, 12.98], [5.479, 2.127, 12.979], [0.002, 6.207, 13.239], [2.392, 5.958, 13.738], [5.925, 6.478, 13.739], [2.925, 2.279, 13.794], [5.388, 10.16, 13.797], [8.126, 1.513, 13.798], [0.198, 10.927, 13.802], [4.158, 12.451, 14.518], [6.962, 4.033, 14.581], [1.36, 8.404, 14.588], [4.366, 4.49, 14.938], [3.954, 7.95, 14.936], [7.179, 8.696, 15.09], [1.14, 3.743, 15.09], [1.664, 0.303, 15.244], [6.654, 12.136, 15.242], [2.813, 10.348, 15.866], [5.504, 2.09, 15.866], [0.006, 6.224, 15.92], [5.351, 10.032, 16.575], [8.107, 1.737, 16.577], [2.604, 5.894, 16.494], [5.714, 6.544, 16.493], [0.21, 10.702, 16.577], [2.966, 2.402, 16.576], [1.415, 8.288, 17.271], [4.161, 12.452, 17.259], [6.901, 4.148, 17.27], [6.703, 12.117, 18.053], [1.165, 3.833, 17.996], [3.961, 7.98, 17.988], [7.152, 8.605, 17.999], [1.614, 0.314, 18.052], [4.358, 4.463, 17.986], [0.004, 6.218, 18.752], [2.777, 10.376, 18.735], [5.54, 2.062, 18.733], [0.237, 10.728, 19.476], [2.996, 2.417, 19.464], [5.772, 6.574, 19.445], [5.322, 10.017, 19.475], [8.076, 1.706, 19.472], [2.546, 5.867, 19.438], [1.392, 8.297, 20.12], [4.157, 12.447, 20.133], [6.929, 4.144, 20.11], [6.715, 12.137, 20.885], [1.179, 3.831, 20.853], [3.949, 7.979, 20.841], [7.146, 8.605, 20.865], [1.598, 0.295, 20.881], [4.368, 4.456, 20.834], [2.774, 10.368, 21.528], [5.539, 2.063, 21.524], [8.317, 6.222, 21.53], [8.087, 1.735, 22.301], [2.555, 5.876, 22.279], [5.316, 10.031, 22.304], [0.231, 10.705, 22.322], [2.995, 2.405, 22.287], [5.772, 6.561, 22.283], [1.398, 8.286, 23.067], [4.149, 12.453, 23.063], [6.93, 4.145, 23.016], [1.609, 0.347, 23.774], [4.373, 4.506, 23.747], [7.177, 8.652, 23.772], [6.682, 12.078, 23.781], [1.173, 3.791, 23.763], [3.936, 7.937, 23.744]]}}, {"contact_face": "(10-10)", "contact_strains_percent": [4.1, -1.8], "area_angstrom2": 103.5, "formula": "As54Ga24Ge59In24Nb33", "electron_barrier_eV": -0.15, "hole_barrier_eV": 0.67, "interface_energy_J_per_m2": 1.05, "rough_electron_barriers_at_the_semiconductors_upper_and_lower_faces_from_the_field_in_its_middle_eV": [-0.06, -0.24], "k_mesh": [4, 2, 1], "largest_force_eV_per_angstrom": 0.067, "relaxation_settled": true, "thickest_mixed_layer_angstrom": 0.0, "contact_atoms": 92, "contact_atoms_over_3.6_angstrom_from_the_semiconductors": 58, "structure_from_the_learned_potential": {"lattice_angstrom": [[8.308, 0.0, 0.0], [0.0, 12.462, 0.0], [-2.647, -2.676, 40.277]], "species": ["Nb", "Nb", "Nb", "Ge", "Ge", "Ge", "Ge", "Ge", "Ge", "Ge", "Ge", "Ge", "Nb", "Nb", "Nb", "Nb", "Nb", "Nb", "Ge", "Ge", "Ge", "As", "As", "As", "As", "As", "As", "In", "In", "In", "In", "In", "In", "As", "As", "As", "As", "As", "As", "Ga", "Ga", "Ga", "Ga", "Ga", "Ga", "As", "As", "As", "As", "As", "As", "In", "In", "In", "In", "In", "In", "As", "As", "As", "As", "As", "As", "Ga", "Ga", "Ga", "Ga", "Ga", "Ga", "As", "As", "As", "As", "As", "As", "In", "In", "In", "In", "In", "In", "As", "As", "As", "As", "As", "As", "Ga", "Ga", "Ga", "Ga", "Ga", "Ga", "As", "As", "As", "As", "As", "As", "In", "In", "In", "In", "In", "In", "As", "As", "As", "As", "As", "As", "Ga", "Ga", "Ga", "Ga", "Ga", "Ga", "As", "As", "As", "As", "As", "As", "Ge", "Ge", "Ge", "Nb", "Nb", "Nb", "Nb", "Nb", "Nb", "Ge", "Ge", "Ge", "Ge", "Ge", "Ge", "Ge", "Ge", "Nb", "Nb", "Nb", "Ge", "Ge", "Ge", "Ge", "Ge", "Ge", "Ge", "Ge", "Ge", "Nb", "Nb", "Nb", "Nb", "Nb", "Nb", "Ge", "Ge", "Ge", "Ge", "Ge", "Ge", "Ge", "Ge", "Ge", "Nb", "Nb", "Nb", "Ge", "Ge", "Ge", "Ge", "Ge", "Ge", "Ge", "Ge", "Ge", "Nb", "Nb", "Nb", "Nb", "Nb", "Nb", "Ge", "Ge", "Ge", "Ge", "Ge", "Ge", "Ge", "Ge", "Ge"], "cartesian_positions_angstrom": [[8.14, 11.154, -15.909], [2.58, 6.976, -15.88], [5.362, 2.811, -15.831], [6.518, 5.261, -15.271], [3.747, 9.418, -15.278], [6.987, 8.685, -15.256], [1.451, 4.582, -15.07], [4.228, 0.36, -15.051], [0.966, 1.087, -14.921], [1.198, 9.013, -14.506], [6.759, 0.78, -14.404], [3.961, 4.919, -14.403], [2.347, 11.329, -13.822], [8.283, 6.711, -13.835], [5.167, 7.315, -13.82], [2.896, 2.499, -13.735], [7.885, 3.292, -13.731], [5.623, 10.664, -13.751], [8.161, 11.087, -13.124], [2.612, 7.104, -12.957], [5.373, 3.002, -12.859], [6.507, 5.366, -12.397], [3.588, 9.408, -12.356], [6.944, 8.543, -12.266], [1.418, 3.659, -11.904], [3.069, 0.354, -11.78], [5.446, 12.201, -11.615], [1.924, 5.93, -10.581], [6.329, 2.002, -10.481], [2.208, 10.561, -10.342], [6.126, 10.095, -10.098], [6.15, 6.642, -10.139], [2.14, 2.068, -9.953], [3.966, 6.245, -8.787], [0.069, 10.391, -8.774], [0.028, 6.262, -8.738], [8.229, 2.025, -8.644], [4.341, 2.148, -8.632], [4.1, 10.363, -8.5], [0.01, -0.04, -7.284], [8.29, 4.178, -7.316], [8.356, 8.315, -7.334], [4.209, 12.513, -7.25], [4.177, 4.217, -7.305], [4.069, 8.248, -7.252], [6.27, -0.013, -5.906], [6.237, 4.179, -5.931], [6.232, 8.296, -5.98], [2.096, 12.472, -5.936], [2.079, 4.157, -5.959], [2.039, 8.298, -5.891], [6.231, 10.385, -4.323], [6.231, 2.077, -4.323], [6.231, 6.231, -4.323], [2.077, 10.385, -4.323], [2.077, 2.077, -4.323], [2.077, 6.231, -4.323], [0.0, 10.385, -2.726], [8.308, 2.077, -2.726], [8.308, 6.231, -2.726], [4.154, 10.385, -2.726], [4.154, 2.077, -2.726], [4.154, 6.231, -2.726], [0.0, 0.0, -1.363], [8.308, 4.154, -1.363], [8.308, 8.308, -1.363], [4.154, 12.462, -1.363], [4.154, 4.154, -1.363], [4.154, 8.308, -1.363], [6.231, 0.0, 0.0], [6.231, 4.154, 0.0], [6.231, 8.308, 0.0], [2.077, 12.462, 0.0], [2.077, 4.154, 0.0], [2.077, 8.308, 0.0], [6.231, 10.385, 1.597], [6.231, 2.077, 1.597], [6.231, 6.231, 1.597], [2.077, 10.385, 1.597], [2.077, 2.077, 1.597], [2.077, 6.231, 1.597], [0.0, 10.385, 3.195], [8.308, 2.077, 3.195], [8.308, 6.231, 3.195], [4.154, 10.385, 3.195], [4.154, 2.077, 3.195], [4.154, 6.231, 3.195], [0.0, 0.0, 4.557], [8.308, 4.154, 4.557], [8.308, 8.308, 4.557], [4.154, 12.462, 4.557], [4.154, 4.154, 4.557], [4.154, 8.308, 4.557], [6.223, 0.029, 5.927], [6.228, 4.126, 5.942], [6.233, 8.286, 5.909], [2.081, 12.48, 5.926], [2.075, 4.161, 5.936], [2.086, 8.275, 5.95], [6.222, 10.382, 7.45], [2.198, 10.388, 7.49], [6.294, 6.217, 7.504], [1.954, 2.097, 7.529], [2.094, 6.201, 7.583], [6.178, 2.072, 7.586], [0.037, 10.44, 8.934], [4.022, 1.974, 9.132], [4.241, 6.252, 9.138], [-0.009, 6.127, 9.216], [4.248, 10.35, 9.177], [8.242, 2.125, 9.239], [0.315, 8.365, 10.137], [4.138, 4.087, 10.333], [8.272, 12.407, 10.427], [4.242, 8.296, 10.574], [4.124, 12.396, 10.605], [7.975, 4.111, 10.791], [2.177, 8.375, 11.789], [1.945, 12.067, 11.865], [6.279, 0.048, 11.869], [5.76, 4.044, 12.184], [2.606, 4.812, 12.2], [7.826, 8.687, 12.385], [5.39, 8.408, 12.912], [0.541, 3.835, 13.256], [1.608, 1.383, 13.541], [1.175, 6.818, 13.694], [1.473, 10.078, 13.698], [6.964, 1.89, 13.687], [3.904, 2.838, 13.727], [4.411, 5.937, 13.792], [6.62, 10.744, 13.771], [4.032, 10.606, 14.152], [6.957, 6.324, 14.318], [5.125, 0.48, 14.907], [0.172, 12.287, 14.914], [2.996, 8.161, 15.005], [5.765, 3.987, 15.177], [2.53, 4.617, 15.196], [8.03, 8.723, 15.213], [5.478, 8.438, 15.875], [8.291, 4.374, 15.894], [2.689, 0.125, 15.888], [3.854, 2.558, 16.479], [6.604, 10.912, 16.49], [1.167, 6.764, 16.501], [7.139, 1.83, 16.401], [1.561, 10.17, 16.512], [4.352, 6.027, 16.536], [6.899, 6.382, 17.2], [1.324, 2.228, 17.155], [4.106, 10.54, 17.154], [5.703, 3.955, 17.984], [0.171, 12.267, 17.953], [2.958, 8.128, 17.98], [2.495, 4.649, 18.006], [5.279, 0.496, 17.966], [8.039, 8.805, 18.008], [8.254, 4.29, 18.716], [2.722, 0.149, 18.703], [5.494, 8.467, 18.728], [4.332, 6.076, 19.396], [7.094, 1.913, 19.372], [1.561, 10.235, 19.401], [3.877, 2.524, 19.382], [6.66, 10.848, 19.401], [1.122, 6.692, 19.396], [6.876, 6.389, 20.138], [1.326, 2.22, 20.123], [4.104, 10.543, 20.145], [2.491, 4.655, 20.787], [5.263, 0.51, 20.794], [8.044, 8.825, 20.806], [5.718, 3.936, 20.785], [0.179, 12.256, 20.806], [2.956, 8.104, 20.79], [5.492, 8.469, 21.534], [8.26, 4.294, 21.523], [2.724, 0.147, 21.543], [4.327, 6.044, 22.226], [7.094, 1.891, 22.253], [1.569, 10.217, 22.271], [1.117, 6.716, 22.224], [3.867, 2.551, 22.23], [6.658, 10.88, 22.262], [6.88, 6.394, 23.011], [1.316, 2.194, 23.055], [4.116, 10.551, 23.083], [2.93, 8.166, 23.679], [5.702, 3.986, 23.641], [0.139, 12.266, 23.742], [2.494, 4.603, 23.652], [5.308, 0.459, 23.731], [8.055, 8.808, 23.684]]}, "structure_relaxed_in_r2scan": {"lattice_angstrom": [[8.308, 0.0, 0.0], [0.0, 12.462, 0.0], [-2.631, -2.625, 40.243]], "species": ["Nb", "Nb", "Nb", "Ge", "Ge", "Ge", "Ge", "Ge", "Ge", "Ge", "Ge", "Ge", "Nb", "Nb", "Nb", "Nb", "Nb", "Nb", "Ge", "Ge", "Ge", "As", "As", "As", "As", "As", "As", "In", "In", "In", "In", "In", "In", "As", "As", "As", "As", "As", "As", "Ga", "Ga", "Ga", "Ga", "Ga", "Ga", "As", "As", "As", "As", "As", "As", "In", "In", "In", "In", "In", "In", "As", "As", "As", "As", "As", "As", "Ga", "Ga", "Ga", "Ga", "Ga", "Ga", "As", "As", "As", "As", "As", "As", "In", "In", "In", "In", "In", "In", "As", "As", "As", "As", "As", "As", "Ga", "Ga", "Ga", "Ga", "Ga", "Ga", "As", "As", "As", "As", "As", "As", "In", "In", "In", "In", "In", "In", "As", "As", "As", "As", "As", "As", "Ga", "Ga", "Ga", "Ga", "Ga", "Ga", "As", "As", "As", "As", "As", "As", "Ge", "Ge", "Ge", "Nb", "Nb", "Nb", "Nb", "Nb", "Nb", "Ge", "Ge", "Ge", "Ge", "Ge", "Ge", "Ge", "Ge", "Nb", "Nb", "Nb", "Ge", "Ge", "Ge", "Ge", "Ge", "Ge", "Ge", "Ge", "Ge", "Nb", "Nb", "Nb", "Nb", "Nb", "Nb", "Ge", "Ge", "Ge", "Ge", "Ge", "Ge", "Ge", "Ge", "Ge", "Nb", "Nb", "Nb", "Ge", "Ge", "Ge", "Ge", "Ge", "Ge", "Ge", "Ge", "Ge", "Nb", "Nb", "Nb", "Nb", "Nb", "Nb", "Ge", "Ge", "Ge", "Ge", "Ge", "Ge", "Ge", "Ge", "Ge"], "cartesian_positions_angstrom": [[8.114, 11.116, -15.906], [2.578, 6.951, -15.887], [5.338, 2.75, -15.786], [6.467, 5.233, -15.244], [3.692, 9.368, -15.226], [6.984, 8.668, -15.205], [1.434, 4.568, -15.054], [4.222, 0.313, -15.01], [0.952, 1.052, -14.934], [1.158, 9.001, -14.485], [6.767, 0.728, -14.434], [3.928, 4.931, -14.403], [2.328, 11.314, -13.777], [8.254, 6.65, -13.792], [5.149, 7.312, -13.802], [2.872, 2.481, -13.738], [7.872, 3.258, -13.695], [5.586, 10.617, -13.717], [8.132, 11.042, -13.108], [2.565, 7.111, -13.017], [5.317, 3.047, -12.919], [6.483, 5.346, -12.373], [3.607, 9.342, -12.319], [6.937, 8.491, -12.172], [1.446, 3.623, -11.859], [3.129, 0.355, -11.764], [5.519, 12.232, -11.615], [1.955, 5.942, -10.618], [6.412, 2.079, -10.578], [2.128, 10.607, -10.427], [6.13, 10.188, -10.077], [6.182, 6.568, -10.102], [2.148, 2.013, -9.926], [3.967, 6.263, -8.763], [0.069, 10.382, -8.734], [0.079, 6.261, -8.719], [8.221, 2.024, -8.619], [4.405, 2.157, -8.673], [4.035, 10.368, -8.541], [0.0, -0.045, -7.272], [8.304, 4.178, -7.316], [8.354, 8.306, -7.318], [4.217, 12.516, -7.296], [4.192, 4.206, -7.323], [4.064, 8.273, -7.262], [6.255, -0.014, -5.898], [6.246, 4.18, -5.925], [6.224, 8.302, -5.973], [2.105, 12.476, -5.942], [2.093, 4.154, -5.956], [2.042, 8.304, -5.876], [6.231, 10.385, -4.323], [6.231, 2.077, -4.323], [6.231, 6.231, -4.323], [2.077, 10.385, -4.323], [2.077, 2.077, -4.323], [2.077, 6.231, -4.323], [0.0, 10.385, -2.726], [8.308, 2.077, -2.726], [8.308, 6.231, -2.726], [4.154, 10.385, -2.726], [4.154, 2.077, -2.726], [4.154, 6.231, -2.726], [0.0, 0.0, -1.363], [8.308, 4.154, -1.363], [8.308, 8.308, -1.363], [4.154, 12.462, -1.363], [4.154, 4.154, -1.363], [4.154, 8.308, -1.363], [6.231, 0.0, 0.0], [6.231, 4.154, 0.0], [6.231, 8.308, 0.0], [2.077, 12.462, 0.0], [2.077, 4.154, 0.0], [2.077, 8.308, 0.0], [6.231, 10.385, 1.597], [6.231, 2.077, 1.597], [6.231, 6.231, 1.597], [2.077, 10.385, 1.597], [2.077, 2.077, 1.597], [2.077, 6.231, 1.597], [0.0, 10.385, 3.195], [8.308, 2.077, 3.195], [8.308, 6.231, 3.195], [4.154, 10.385, 3.195], [4.154, 2.077, 3.195], [4.154, 6.231, 3.195], [0.0, 0.0, 4.557], [8.308, 4.154, 4.557], [8.308, 8.308, 4.557], [4.154, 12.462, 4.557], [4.154, 4.154, 4.557], [4.154, 8.308, 4.557], [6.224, 0.017, 5.914], [6.228, 4.121, 5.927], [6.237, 8.278, 5.905], [2.082, 12.466, 5.922], [2.078, 4.16, 5.924], [2.081, 8.275, 5.943], [6.21, 10.374, 7.457], [2.199, 10.376, 7.51], [6.309, 6.202, 7.512], [1.976, 2.091, 7.52], [2.075, 6.197, 7.588], [6.175, 2.062, 7.57], [0.028, 10.417, 8.936], [4.037, 1.955, 9.117], [4.238, 6.243, 9.1], [-0.004, 6.072, 9.235], [4.25, 10.323, 9.196], [8.241, 2.099, 9.191], [0.295, 8.326, 10.161], [4.114, 4.09, 10.302], [8.252, 12.401, 10.421], [4.267, 8.239, 10.623], [4.108, 12.383, 10.617], [7.943, 4.002, 10.836], [2.186, 8.379, 11.79], [1.912, 12.057, 11.859], [6.246, 0.047, 11.874], [5.73, 4.137, 12.154], [2.685, 4.765, 12.236], [7.801, 8.647, 12.393], [5.389, 8.442, 12.996], [0.66, 3.709, 13.289], [1.673, 1.314, 13.595], [1.169, 6.837, 13.712], [1.415, 10.062, 13.696], [6.902, 1.947, 13.67], [3.918, 2.8, 13.726], [4.38, 6.009, 13.769], [6.624, 10.715, 13.783], [4.006, 10.589, 14.306], [6.931, 6.377, 14.424], [5.158, 0.462, 14.958], [0.136, 12.297, 14.946], [2.956, 8.182, 15.031], [5.745, 4.042, 15.155], [2.539, 4.608, 15.178], [8.023, 8.701, 15.233], [5.47, 8.478, 15.89], [8.266, 4.372, 15.865], [2.698, 0.152, 15.924], [3.866, 2.59, 16.475], [6.61, 10.92, 16.499], [1.142, 6.765, 16.496], [7.132, 1.856, 16.394], [1.545, 10.182, 16.499], [4.33, 6.066, 16.519], [6.872, 6.391, 17.234], [1.34, 2.257, 17.197], [4.085, 10.555, 17.197], [5.705, 3.962, 17.97], [0.183, 12.3, 17.911], [2.952, 8.143, 17.966], [2.491, 4.671, 17.974], [5.273, 0.505, 17.932], [8.032, 8.82, 17.993], [8.251, 4.31, 18.703], [2.725, 0.175, 18.722], [5.49, 8.491, 18.734], [4.315, 6.093, 19.399], [7.073, 1.928, 19.375], [1.548, 10.244, 19.413], [3.884, 2.558, 19.392], [6.672, 10.883, 19.401], [1.121, 6.713, 19.392], [6.868, 6.399, 20.144], [1.321, 2.231, 20.112], [4.107, 10.568, 20.137], [2.481, 4.668, 20.782], [5.26, 0.524, 20.802], [8.031, 8.833, 20.817], [5.717, 3.962, 20.786], [0.178, 12.28, 20.811], [2.955, 8.126, 20.791], [5.484, 8.488, 21.516], [8.251, 4.303, 21.51], [2.72, 0.17, 21.551], [4.319, 6.081, 22.214], [7.091, 1.902, 22.253], [1.546, 10.255, 22.284], [1.112, 6.715, 22.212], [3.877, 2.562, 22.22], [6.66, 10.885, 22.257], [6.871, 6.401, 22.987], [1.325, 2.232, 23.018], [4.113, 10.562, 23.05], [2.901, 8.167, 23.69], [5.693, 3.998, 23.668], [0.133, 12.308, 23.753], [2.503, 4.647, 23.661], [5.305, 0.473, 23.747], [8.042, 8.829, 23.708]]}}, {"contact_face": "(0001)", "contact_strains_percent": [0.1, -3.7], "area_angstrom2": 103.5, "formula": "As54Ga24Ge80In24Nb43", "electron_barrier_eV": -0.4, "hole_barrier_eV": 0.92, "interface_energy_J_per_m2": 1.33, "rough_electron_barriers_at_the_semiconductors_upper_and_lower_faces_from_the_field_in_its_middle_eV": [-0.45, -0.35], "k_mesh": [4, 2, 1], "largest_force_eV_per_angstrom": 0.099, "relaxation_settled": true, "thickest_mixed_layer_angstrom": 0.1, "contact_atoms": 123, "contact_atoms_over_3.6_angstrom_from_the_semiconductors": 90, "structure_from_the_learned_potential": {"lattice_angstrom": [[-8.308, 0.0, 0.0], [-4.154, -12.462, 0.0], [-4.152, -0.899, 44.417]], "species": ["Nb", "Nb", "Ge", "Ge", "Nb", "Ge", "Ge", "Nb", "Nb", "Ge", "Ge", "Ge", "Ge", "Ge", "Ge", "Nb", "Nb", "Nb", "Ge", "Ge", "Nb", "Nb", "Ge", "Ge", "Ge", "Ge", "Ge", "Ge", "Ge", "Ge", "As", "Nb", "As", "As", "As", "As", "As", "In", "In", "In", "In", "In", "In", "As", "As", "As", "As", "As", "As", "Ga", "Ga", "Ga", "Ga", "Ga", "Ga", "As", "As", "As", "As", "As", "As", "In", "In", "In", "In", "In", "In", "As", "As", "As", "As", "As", "As", "Ga", "Ga", "Ga", "Ga", "Ga", "Ga", "As", "As", "As", "As", "As", "As", "In", "In", "In", "In", "In", "In", "As", "As", "As", "As", "As", "As", "Ga", "Ga", "Ga", "Ga", "Ga", "Ga", "As", "As", "As", "As", "As", "As", "In", "In", "In", "In", "In", "In", "As", "As", "As", "As", "As", "As", "Ga", "Ga", "Ga", "Ga", "Ga", "Ga", "As", "As", "As", "As", "As", "Nb", "Nb", "As", "Ge", "Ge", "Ge", "Ge", "Nb", "Nb", "Ge", "Ge", "Ge", "Ge", "Nb", "Nb", "Ge", "Ge", "Nb", "Ge", "Ge", "Ge", "Ge", "Nb", "Ge", "Ge", "Ge", "Ge", "Nb", "Nb", "Nb", "Nb", "Ge", "Ge", "Ge", "Ge", "Ge", "Ge", "Ge", "Ge", "Ge", "Ge", "Ge", "Ge", "Nb", "Nb", "Nb", "Nb", "Nb", "Nb", "Nb", "Nb", "Nb", "Nb", "Ge", "Ge", "Ge", "Ge", "Ge", "Ge", "Ge", "Ge", "Ge", "Ge", "Ge", "Ge", "Ge", "Ge", "Ge", "Ge", "Ge", "Ge", "Ge", "Ge", "Nb", "Nb", "Nb", "Nb", "Nb", "Ge", "Ge", "Ge", "Ge", "Ge", "Ge", "Ge", "Ge", "Ge", "Ge", "Nb", "Nb", "Nb", "Nb", "Nb"], "cartesian_positions_angstrom": [[-6.233, -10.791, -16.554], [-6.23, -5.813, -16.554], [-7.627, -8.332, -16.551], [-4.833, -8.276, -16.547], [-10.386, -8.302, -16.498], [-7.634, -3.348, -16.511], [-0.671, -0.797, -16.511], [-6.225, -0.822, -16.495], [-2.082, -3.318, -16.494], [-3.496, -0.851, -16.484], [-4.808, -3.295, -16.48], [-11.807, -10.799, -16.452], [-8.96, -5.808, -16.449], [-3.489, -5.83, -16.443], [-8.969, -10.779, -16.44], [-2.064, -0.777, -14.274], [-6.243, -3.365, -14.272], [-6.233, -8.302, -14.277], [-7.606, -0.798, -14.253], [-9.009, -3.355, -14.247], [-10.397, -10.765, -14.238], [-2.064, -5.84, -14.238], [-4.835, -5.818, -14.176], [-7.623, -10.789, -14.173], [-8.902, -8.291, -14.15], [-3.563, -8.318, -14.15], [-4.855, -10.753, -14.148], [-7.604, -5.859, -14.144], [-4.771, -0.869, -14.021], [-3.533, -3.283, -14.022], [-10.387, -8.303, -12.136], [-8.305, -2.067, -12.094], [-6.308, -0.032, -12.042], [-2.001, -4.107, -12.036], [-1.807, -0.141, -11.798], [-6.513, -4.008, -11.802], [-6.242, -8.307, -11.798], [-2.077, -6.207, -10.339], [-10.372, -10.394, -10.34], [-6.167, -10.416, -10.297], [-6.288, -6.194, -10.301], [-6.059, -2.02, -10.151], [-2.248, -2.128, -10.149], [-8.308, -2.075, -8.713], [-8.285, -10.381, -8.723], [-4.169, -6.228, -8.726], [-4.113, -10.369, -8.686], [-8.34, -6.24, -8.685], [-4.155, -2.071, -8.456], [-8.31, -8.315, -7.31], [-8.312, -4.173, -7.328], [-4.145, -8.293, -7.312], [-4.157, -4.252, -7.231], [-4.148, 0.107, -7.227], [0.01, 0.024, -7.329], [-10.382, -8.308, -5.938], [-2.059, -4.154, -5.928], [-6.227, -8.308, -5.947], [-6.253, -4.165, -5.929], [-6.244, -0.0, -5.928], [-2.049, 0.011, -5.929], [-10.385, -10.385, -4.323], [-2.077, -6.231, -4.323], [-6.231, -10.385, -4.323], [-6.231, -6.231, -4.323], [-6.231, -2.077, -4.323], [-2.077, -2.077, -4.323], [-8.308, -10.385, -2.726], [-8.308, -6.231, -2.726], [-4.154, -10.385, -2.726], [-4.154, -6.231, -2.726], [-4.154, -2.077, -2.726], [-8.308, -2.077, -2.726], [-8.308, -8.308, -1.363], [-8.308, -4.154, -1.363], [-4.154, -8.308, -1.363], [-4.154, -4.154, -1.363], [-4.154, 0.0, -1.363], [0.0, 0.0, -1.363], [-10.385, -8.308, 0.0], [-2.077, -4.154, 0.0], [-6.231, -8.308, 0.0], [-6.231, -4.154, 0.0], [-6.231, 0.0, 0.0], [-2.077, 0.0, 0.0], [-10.385, -10.385, 1.597], [-2.077, -6.231, 1.597], [-6.231, -10.385, 1.597], [-6.231, -6.231, 1.597], [-6.231, -2.077, 1.597], [-2.077, -2.077, 1.597], [-8.308, -10.385, 3.195], [-8.308, -6.231, 3.195], [-4.154, -10.385, 3.195], [-4.154, -6.231, 3.195], [-4.154, -2.077, 3.195], [-8.308, -2.077, 3.195], [-8.308, -8.308, 4.557], [-8.308, -4.154, 4.557], [-4.154, -8.308, 4.557], [-4.154, -4.154, 4.557], [-4.154, 0.0, 4.557], [0.0, 0.0, 4.557], [-10.386, -8.339, 5.946], [-2.077, -4.153, 5.932], [-6.231, -8.279, 5.935], [-6.231, -4.163, 5.938], [-6.231, -0.016, 5.955], [-2.077, 0.0, 5.933], [-6.237, -10.364, 7.481], [-2.083, -6.245, 7.491], [-2.079, -2.07, 7.514], [-6.234, -2.099, 7.534], [-6.238, -6.22, 7.549], [-10.395, -10.41, 7.556], [-8.342, -6.174, 9.132], [-4.133, -6.174, 9.13], [-8.273, -10.404, 9.127], [-4.144, -2.177, 9.142], [-8.321, -2.174, 9.142], [-4.205, -10.402, 9.134], [-4.152, -0.134, 10.425], [-8.308, -0.132, 10.428], [-8.355, -8.218, 10.43], [-4.113, -8.214, 10.434], [-8.336, -4.183, 10.644], [-4.13, -4.186, 10.644], [-10.386, -12.115, 11.801], [-6.236, -8.43, 11.851], [-6.233, -4.189, 11.873], [-10.394, -8.306, 11.98], [-2.074, -0.074, 12.004], [-8.125, -10.426, 12.057], [-4.342, -10.421, 12.073], [-2.078, -4.191, 12.187], [-4.85, -1.747, 14.177], [-7.606, -1.743, 14.18], [-7.621, -6.654, 14.185], [-4.836, -6.666, 14.195], [-2.074, -1.776, 14.205], [-10.384, -6.636, 14.206], [-8.98, -9.155, 14.22], [-3.479, -9.135, 14.221], [-7.627, -11.751, 14.26], [-4.828, -11.777, 14.263], [-10.383, -11.739, 14.294], [-6.231, -9.137, 14.315], [-8.899, -4.21, 14.342], [-3.565, -4.193, 14.342], [-6.232, -4.206, 14.358], [-3.486, -1.713, 16.478], [-8.973, -6.716, 16.478], [-0.664, -1.761, 16.479], [-3.481, -6.669, 16.483], [-10.385, -9.19, 16.521], [-8.972, -11.717, 16.53], [-11.789, -11.672, 16.53], [-7.647, -9.179, 16.53], [-4.818, -9.216, 16.531], [-6.231, -11.692, 16.55], [-2.077, -4.207, 16.588], [-6.23, -6.703, 16.589], [-6.228, -1.718, 16.599], [-4.838, -4.234, 16.614], [-7.622, -4.194, 16.616], [-6.945, -2.963, 18.834], [-2.792, -0.488, 18.796], [-11.096, -10.446, 18.794], [-6.952, -7.966, 18.806], [-2.792, -5.478, 18.81], [-1.354, -2.95, 18.814], [-5.502, -0.464, 18.817], [-5.508, -10.438, 18.8], [-9.662, -7.948, 18.794], [-5.512, -5.468, 18.835], [-4.144, -2.958, 18.839], [-8.31, -0.472, 18.811], [-8.308, -10.444, 18.815], [-4.147, -7.953, 18.811], [-8.317, -5.47, 18.837], [-6.231, -4.213, 21.077], [-2.075, -1.717, 21.08], [-10.385, -11.687, 21.072], [-6.23, -9.2, 21.069], [-10.386, -6.709, 21.078], [-3.466, -4.247, 21.095], [-7.627, -1.743, 21.098], [-7.619, -11.723, 21.085], [-3.471, -9.231, 21.087], [-7.622, -6.742, 21.093], [-4.833, -1.688, 21.1], [-4.834, -11.66, 21.086], [-8.988, -9.168, 21.089], [-4.831, -6.685, 21.098], [-8.991, -4.18, 21.096], [-4.834, -4.248, 23.372], [-0.679, -1.755, 23.377], [-8.984, -11.724, 23.36], [-4.836, -9.237, 23.367], [-8.982, -6.734, 23.365], [-3.467, -1.696, 23.372], [-11.782, -11.672, 23.364], [-7.62, -9.172, 23.365], [-3.469, -6.682, 23.366], [-7.625, -4.188, 23.374], [-2.074, -4.211, 23.39], [-6.23, -1.724, 23.388], [-6.228, -11.692, 23.385], [-10.383, -9.2, 23.382], [-6.23, -6.705, 23.387], [-6.944, -2.964, 25.665], [-2.786, -0.474, 25.666], [-11.101, -10.447, 25.63], [-6.939, -7.951, 25.664], [-2.792, -5.46, 25.638], [-1.352, -2.979, 25.67], [-5.504, -0.481, 25.639], [-5.513, -10.456, 25.668], [-9.658, -7.958, 25.634], [-5.511, -5.468, 25.672], [-4.151, -2.97, 25.639], [-8.309, -0.474, 25.643], [-8.297, -10.456, 25.623], [-4.159, -7.947, 25.623], [-8.301, -5.466, 25.644]]}, "structure_relaxed_in_r2scan": {"lattice_angstrom": [[-8.308, 0.0, 0.0], [-4.154, -12.462, 0.0], [-4.153, -0.896, 44.425]], "species": ["Nb", "Nb", "Ge", "Ge", "Nb", "Ge", "Ge", "Nb", "Nb", "Ge", "Ge", "Ge", "Ge", "Ge", "Ge", "Nb", "Nb", "Nb", "Ge", "Ge", "Nb", "Nb", "Ge", "Ge", "Ge", "Ge", "Ge", "Ge", "Ge", "Ge", "As", "Nb", "As", "As", "As", "As", "As", "In", "In", "In", "In", "In", "In", "As", "As", "As", "As", "As", "As", "Ga", "Ga", "Ga", "Ga", "Ga", "Ga", "As", "As", "As", "As", "As", "As", "In", "In", "In", "In", "In", "In", "As", "As", "As", "As", "As", "As", "Ga", "Ga", "Ga", "Ga", "Ga", "Ga", "As", "As", "As", "As", "As", "As", "In", "In", "In", "In", "In", "In", "As", "As", "As", "As", "As", "As", "Ga", "Ga", "Ga", "Ga", "Ga", "Ga", "As", "As", "As", "As", "As", "As", "In", "In", "In", "In", "In", "In", "As", "As", "As", "As", "As", "As", "Ga", "Ga", "Ga", "Ga", "Ga", "Ga", "As", "As", "As", "As", "As", "Nb", "Nb", "As", "Ge", "Ge", "Ge", "Ge", "Nb", "Nb", "Ge", "Ge", "Ge", "Ge", "Nb", "Nb", "Ge", "Ge", "Nb", "Ge", "Ge", "Ge", "Ge", "Nb", "Ge", "Ge", "Ge", "Ge", "Nb", "Nb", "Nb", "Nb", "Ge", "Ge", "Ge", "Ge", "Ge", "Ge", "Ge", "Ge", "Ge", "Ge", "Ge", "Ge", "Nb", "Nb", "Nb", "Nb", "Nb", "Nb", "Nb", "Nb", "Nb", "Nb", "Ge", "Ge", "Ge", "Ge", "Ge", "Ge", "Ge", "Ge", "Ge", "Ge", "Ge", "Ge", "Ge", "Ge", "Ge", "Ge", "Ge", "Ge", "Ge", "Ge", "Nb", "Nb", "Nb", "Nb", "Nb", "Ge", "Ge", "Ge", "Ge", "Ge", "Ge", "Ge", "Ge", "Ge", "Ge", "Nb", "Nb", "Nb", "Nb", "Nb"], "cartesian_positions_angstrom": [[-6.227, -10.795, -16.576], [-6.232, -5.817, -16.574], [-7.634, -8.338, -16.561], [-4.827, -8.273, -16.562], [-10.385, -8.307, -16.482], [-7.618, -3.352, -16.52], [-0.688, -0.797, -16.522], [-6.216, -0.819, -16.501], [-2.089, -3.329, -16.502], [-3.489, -0.855, -16.497], [-4.816, -3.294, -16.497], [-11.808, -10.817, -16.467], [-8.96, -5.795, -16.466], [-3.497, -5.842, -16.45], [-8.962, -10.771, -16.451], [-2.062, -0.789, -14.276], [-6.244, -3.361, -14.276], [-6.23, -8.307, -14.312], [-7.604, -0.801, -14.27], [-9.011, -3.352, -14.27], [-10.4, -10.777, -14.248], [-2.059, -5.838, -14.247], [-4.86, -5.805, -14.173], [-7.601, -10.808, -14.174], [-8.916, -8.303, -14.156], [-3.546, -8.31, -14.157], [-4.861, -10.705, -14.156], [-7.598, -5.91, -14.154], [-4.768, -0.86, -14.035], [-3.538, -3.294, -14.034], [-10.386, -8.308, -12.115], [-8.307, -2.076, -12.152], [-6.287, -0.07, -12.02], [-2.021, -4.08, -12.019], [-1.779, -0.134, -11.796], [-6.533, -4.021, -11.797], [-6.238, -8.309, -11.79], [-2.083, -6.191, -10.374], [-10.372, -10.424, -10.374], [-6.17, -10.408, -10.306], [-6.286, -6.208, -10.306], [-6.08, -2.05, -10.121], [-2.227, -2.104, -10.119], [-8.308, -2.076, -8.666], [-8.29, -10.388, -8.719], [-4.167, -6.228, -8.72], [-4.108, -10.378, -8.682], [-8.349, -6.237, -8.682], [-4.155, -2.077, -8.447], [-8.316, -8.316, -7.321], [-8.311, -4.182, -7.315], [-4.142, -8.3, -7.321], [-4.151, -4.258, -7.235], [-4.155, 0.104, -7.234], [0.005, 0.028, -7.315], [-10.384, -8.308, -5.929], [-2.062, -4.151, -5.912], [-6.229, -8.308, -5.942], [-6.248, -4.167, -5.916], [-6.246, -0.002, -5.911], [-2.058, 0.013, -5.916], [-10.385, -10.385, -4.323], [-2.077, -6.231, -4.323], [-6.231, -10.385, -4.323], [-6.231, -6.231, -4.323], [-6.231, -2.077, -4.323], [-2.077, -2.077, -4.323], [-8.308, -10.385, -2.726], [-8.308, -6.231, -2.726], [-4.154, -10.385, -2.726], [-4.154, -6.231, -2.726], [-4.154, -2.077, -2.726], [-8.308, -2.077, -2.726], [-8.308, -8.308, -1.363], [-8.308, -4.154, -1.363], [-4.154, -8.308, -1.363], [-4.154, -4.154, -1.363], [-4.154, 0.0, -1.363], [0.0, 0.0, -1.363], [-10.385, -8.308, 0.0], [-2.077, -4.154, 0.0], [-6.231, -8.308, 0.0], [-6.231, -4.154, 0.0], [-6.231, 0.0, 0.0], [-2.077, 0.0, 0.0], [-10.385, -10.385, 1.597], [-2.077, -6.231, 1.597], [-6.231, -10.385, 1.597], [-6.231, -6.231, 1.597], [-6.231, -2.077, 1.597], [-2.077, -2.077, 1.597], [-8.308, -10.385, 3.195], [-8.308, -6.231, 3.195], [-4.154, -10.385, 3.195], [-4.154, -6.231, 3.195], [-4.154, -2.077, 3.195], [-8.308, -2.077, 3.195], [-8.308, -8.308, 4.557], [-8.308, -4.154, 4.557], [-4.154, -8.308, 4.557], [-4.154, -4.154, 4.557], [-4.154, 0.0, 4.557], [0.0, 0.0, 4.557], [-10.388, -8.347, 5.939], [-2.077, -4.147, 5.928], [-6.23, -8.286, 5.92], [-6.232, -4.157, 5.922], [-6.233, 0.001, 5.946], [-2.075, 0.015, 5.929], [-6.23, -10.352, 7.52], [-2.084, -6.249, 7.502], [-2.072, -2.06, 7.532], [-6.234, -2.092, 7.538], [-6.234, -6.219, 7.545], [-10.391, -10.411, 7.601], [-8.335, -6.177, 9.12], [-4.138, -6.169, 9.129], [-8.269, -10.399, 9.146], [-4.147, -2.173, 9.139], [-8.312, -2.176, 9.152], [-4.198, -10.395, 9.161], [-4.174, -0.138, 10.441], [-8.283, -0.133, 10.449], [-8.353, -8.221, 10.432], [-4.131, -8.208, 10.449], [-8.353, -4.197, 10.642], [-4.109, -4.177, 10.641], [-10.38, -12.087, 11.782], [-6.249, -8.34, 11.817], [-6.229, -4.204, 11.861], [-10.388, -8.164, 11.913], [-2.073, -0.1, 11.963], [-8.054, -10.444, 12.084], [-4.415, -10.429, 12.1], [-2.077, -4.184, 12.17], [-4.829, -1.728, 14.178], [-7.629, -1.692, 14.199], [-7.649, -6.684, 14.191], [-4.8, -6.731, 14.209], [-2.077, -1.788, 14.2], [-10.383, -6.633, 14.187], [-8.993, -9.171, 14.189], [-3.454, -9.148, 14.192], [-7.621, -11.75, 14.263], [-4.842, -11.785, 14.255], [-10.39, -11.717, 14.315], [-6.221, -9.155, 14.324], [-8.925, -4.228, 14.32], [-3.54, -4.191, 14.32], [-6.23, -4.217, 14.34], [-3.487, -1.704, 16.478], [-8.978, -6.728, 16.479], [-0.662, -1.776, 16.473], [-3.483, -6.653, 16.478], [-10.38, -9.211, 16.526], [-8.983, -11.723, 16.529], [-11.788, -11.657, 16.53], [-7.634, -9.182, 16.527], [-4.815, -9.241, 16.528], [-6.231, -11.695, 16.568], [-2.077, -4.214, 16.586], [-6.225, -6.723, 16.562], [-6.233, -1.708, 16.576], [-4.836, -4.249, 16.581], [-7.621, -4.182, 16.581], [-6.95, -2.969, 18.828], [-2.792, -0.504, 18.801], [-11.097, -10.457, 18.803], [-6.95, -7.964, 18.806], [-2.795, -5.477, 18.817], [-1.356, -2.952, 18.816], [-5.506, -0.473, 18.822], [-5.505, -10.432, 18.805], [-9.671, -7.939, 18.787], [-5.511, -5.463, 18.824], [-4.148, -2.967, 18.82], [-8.305, -0.481, 18.792], [-8.304, -10.449, 18.794], [-4.15, -7.952, 18.793], [-8.312, -5.468, 18.814], [-6.229, -4.218, 21.083], [-2.072, -1.721, 21.084], [-10.383, -11.692, 21.08], [-6.229, -9.199, 21.071], [-10.383, -6.715, 21.079], [-3.472, -4.246, 21.083], [-7.633, -1.745, 21.086], [-7.623, -11.717, 21.072], [-3.477, -9.23, 21.07], [-7.628, -6.737, 21.078], [-4.827, -1.699, 21.087], [-4.831, -11.667, 21.07], [-8.982, -9.174, 21.068], [-4.831, -6.686, 21.083], [-8.984, -4.185, 21.08], [-4.833, -4.248, 23.377], [-0.679, -1.756, 23.377], [-8.983, -11.726, 23.359], [-4.838, -9.241, 23.368], [-8.98, -6.734, 23.365], [-3.467, -1.693, 23.377], [-11.786, -11.668, 23.366], [-7.621, -9.162, 23.367], [-3.471, -6.679, 23.363], [-7.626, -4.184, 23.376], [-2.074, -4.215, 23.374], [-6.228, -1.726, 23.372], [-6.227, -11.698, 23.371], [-10.383, -9.199, 23.363], [-6.23, -6.708, 23.374], [-6.947, -2.96, 25.654], [-2.785, -0.465, 25.662], [-11.107, -10.439, 25.62], [-6.941, -7.945, 25.657], [-2.797, -5.463, 25.624], [-1.357, -2.981, 25.656], [-5.505, -0.478, 25.621], [-5.517, -10.458, 25.658], [-9.659, -7.965, 25.621], [-5.516, -5.475, 25.663], [-4.152, -2.972, 25.644], [-8.305, -0.476, 25.643], [-8.299, -10.456, 25.613], [-4.159, -7.949, 25.613], [-8.304, -5.464, 25.644]]}}], "notes_on_the_results": {"notes": ["in cells 1, 2 and 3 the two interfaces together are rich in the semiconductor's anions, as the search could choose among a face's endings and add atoms; a real contact with fewer to draw on could have another barrier", "at electron barriers under 0.17 eV the Fermi level is inside r²SCAN's own conduction band, whose electrons may hold the barrier up", "the search could add or remove atoms at the chemical potentials given, as if from a reservoir, and the interface energy includes what that gained; had the two crystals been their only source, with pure elements left over or the alloy's proportions shifted, the same cells would give 1.42 J/m², or less if those elements reacted in turn", "along (001) this ordered alloy is a stack of pure planes, and the search tried only three of each face's four endings, so which parent compound's layer meets the contact, and a surplus of up to a plane, may come from that limit or from only a slight preference", "the calculated gap is 0.2 to 0.4 eV narrower than the measured one"]}, "run_times": ["structure search with the learned potential PET-MAD, 3 runs (194 to 225 atoms): 978 to 1,322 s each on 16 vCPUs (AMD EPYC).", "r²SCAN relaxation in our DFT code, 3 runs (194 to 225 atoms): 223 to 499 s each on 60 vCPUs (AMD EPYC, Intel Xeon).", "r²SCAN single point in our DFT code (194 atoms): 778 s on 60 vCPUs (Intel Xeon).", "r²SCAN single point in our DFT code, 2 runs (194 to 225 atoms): 223 to 362 s each on 60 vCPUs (Intel Xeon)."]}